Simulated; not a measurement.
{"formula": "Cs2KInI4", "space_group": "P2/m", "property": "refractive index and optical absorption", "method": {"name": "r²SCAN+rVV10 by independent particles, moved to HSE06's gap, without excitons, local fields, phonons or spin–orbit coupling", "program": "dft", "known_error": "In our tests on 54 crystals with direct gaps over 1.2 eV, it missed the refractive index measured below the gap by 3% on average, while Abbe numbers were about a quarter too high, and absorption near the edge was often only half the measured."}, "notes": ["If p, d or f levels of I form a band edge, spin–orbit coupling mixes them, which can shrink the spread between polarisations.", "The onsets share the error of HSE06's gap. In our tests on 31 oxides and halides of Zn, Cd, Ga, In, Ge, Sn or Sb, HSE06's gap was nearly always narrower than the measured one, by 0.55 eV on average.", "Coordinates of k are in the reciprocal axes of the conventional cell.", "The remaining notes are on the crystal's structure and ground state.", "The gap of a halide in r²SCAN+rVV10 is typically 25 to 35% too narrow, by our tests."], "caution": "Some of these results are doubtful; see the notes after them.", "structure": {"cell": {"a": 8.938, "b": 5.141, "c": 9, "beta": 109.16}, "sites": [["Cs", "1a", 0, 0, 0], ["Cs", "1e", 0.5, 0.5, 0], ["K", "1f", 0, 0.5, 0.5], ["In", "1g", 0.5, 0, 0.5], ["I", "2m", 0.2416, 0, 0.722], ["I", "2n", 0.2599, 0.5, 0.2783]], "relaxed_in": "r²SCAN+rVV10", "starting_structure": "a calculated one from the Alexandria database"}, "values": {"refractive_index_at_long_wavelengths": 1.89, "electronic_permittivity": 3.56, "refractive_index_at_589_nm": 1.96, "refractive_index_at_589_nm_by_polarisation": {"nearly perpendicular to the ab plane": 1.95, "along b": 1.97, "at 3° from a": 1.97}, "birefringence_at_long_wavelengths": 0.013, "birefringence_at_589_nm": 0.015, "abbe_number": 16, "onset_of_direct_absorption_at_1_per_μm_eV": 3.7, "onset_above_band_gap_eV": 0.18, "onset_of_direct_absorption_at_10_per_μm_eV": 4.1, "direct_absorption_at_589_nm_per_μm": 0, "efficiency_of_an_ideal_solar_cell_0.5_μm_thick_by_direct_absorption_percent": 0.5}, "ground_state": {"method": "r²SCAN+rVV10", "program": "dft", "energy_above_hull_meV_per_atom": 49, "magnetic_order": "none"}, "notes_on_the_results": {"notes": ["Every transition is moved up by 0.45 eV, which makes the least direct gap 3.66 eV, as in HSE06. The band gap in HSE06 is 3.51 eV, and without phonons nothing is absorbed between the two.", "The transition across r²SCAN+rVV10's least direct gap, at the zone-boundary point k = (0, 0, 0.5), is allowed: its Kane energy 2|p|²/m is 1.03 eV, as a mean over polarisations.", "Some polarisation reaches 1 per μm at 3.67 eV, and at 3.96 eV all of them do, a spread of 0.29 eV. The first polarisation lies at 42° from c and the last along b, 90° apart.", "Up to 11 eV, the mean ε₂, smoothed by 0.1 eV, has peaks of 6.0 at 5.8 eV and 4.0 at 8.1 eV.", "Spin–orbit coupling, which is left out, narrows the least direct gap by 0.10 eV, and may move the onsets by as much."]}, "run_times": {"this_property": ["HSE06 single point with band energies (8 atoms, 18 k-points, bands at 7 k-points): 16 s on 16 vCPUs (Intel Xeon).", "r²SCAN+rVV10 single point with independent-particle optics (8 atoms, 48 k-points, 118 bands, k·p interpolation between the k-points): 97 s on 4 vCPUs (Intel Xeon).", "r²SCAN+rVV10 single point with independent-particle optics (8 atoms, 48 k-points, 1 k-point for the optics, 24 empty bands): 30 s on 4 vCPUs (Intel Xeon).", "Together these used 13 vCPU-minutes."]}}